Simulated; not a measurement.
{"formula": "Na6Sn2Se7", "space_group": "C2/c", "property": "spin–orbit splittings at the band edges", "method": {"name": "r²SCAN with spin–orbit coupling", "program": "dft", "known_error": "In our tests on 11 semiconductors with no atom heavier than tellurium, r²SCAN's split-off energies were typically 5% under the measured ones (in Carrier and Wei, arXiv:cond-mat/0403409), while its gaps are usually too narrow, and its spin splittings have had only one test against measurement (Sakano et al., arXiv:1205.3005)."}, "notes": ["The bands, and so the gap, were made self-consistent with spin–orbit coupling, with no atom moved.", "The crystal has an inversion, which with time reversal keeps every level twofold, so no band's spins are split.", "The remaining notes are on the crystal's structure and ground state.", "The gap in r²SCAN+rVV10 is typically 20 to 30% too narrow, by our tests."], "values": {"r²SCAN_gap_without_the_coupling_eV": 1.97, "r²SCAN_gap_with_the_coupling_eV": 1.92, "valence_top_at": "Γ", "conduction_bottom_at": "Γ", "valence_spin_splitting_meV": 0, "valence_spin_splitting_coefficient_α_eV_Å": 0, "conduction_spin_splitting_meV": 0, "conduction_spin_splitting_coefficient_α_eV_Å": 0}, "structure": {"cell": {"a": 9.584, "b": 11.175, "c": 15.904, "beta": 105.11}, "sites": [["Na", "4a", 0, 0, 0], ["Na", "4e", 0, 0.0724, 0.25], ["Na", "8f", 0.1095, 0.356, 0.5745], ["Na", "8f", 0.2216, 0.23, 0.8611], ["Sn", "8f", 0.1594, 0.4129, 0.3656], ["Se", "4e", 0, 0.5498, 0.25], ["Se", "8f", 0.0413, 0.2257, 0.3983], ["Se", "8f", 0.1145, 0.1343, 0.6791], ["Se", "8f", 0.2009, 0.4325, 0.9853]], "relaxed_in": "r²SCAN+rVV10", "starting_structure": "a measured one from the Crystallography Open Database"}, "ground_state": {"method": "r²SCAN+rVV10", "program": "dft", "energy_above_hull_meV_per_atom": 17, "magnetic_order": "none"}, "notes_on_the_results": {"notes": ["Without the coupling, neither edge is a threefold level that lies clear of the other bands, so no split-off energy is given."]}, "run_times": {"this_property": ["r²SCAN single point, 2 runs (30 atoms): 16 s (12 k-points) and 54 s (48 k-points) on 4 vCPUs.", "r²SCAN single point with band energies, 2 runs (30 atoms, 12 k-points): 40 s (bands at 5 k-points) and 99 s (bands at 58 k-points) on 4 vCPUs (Intel Xeon 6975P-C).", "r²SCAN+SOC single point with band energies (30 atoms, 12 k-points, with a search for the band edges over many further k-points): 48 s on 16 vCPUs (AMD EPYC).", "Together these used 27 vCPU-minutes."]}}